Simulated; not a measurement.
{"formula": "NdP5", "space_group": "P2_1/m", "property": "surface energy and band edges", "of": {"face": "(0 1 0)", "termination": "half a plane of NdP, with P at 1.53 Å beneath it as cut"}, "method": {"name": "r²SCAN on a slab, with HSE06 for the band edges that are marked so", "program": "our DFT code", "known_error": "In our tests on ten faces, ionisation energies were on average 0.4 eV off in HSE06 and 0.8 in r²SCAN, and up to 1.1 and 1.7 too low (MgO), and seven faces' affinities 0.3 and 0.4 eV off on average, and up to 0.9 and 1.2; the surface energy is untested."}, "notes": ["The cut leaves half of one plane on each side, and a face that ends in a whole plane can have very different values.", "The cut breaks 11.1 Nd–P (3.04 to 3.09 Å) and 3.7 P–P (2.21 Å) bonds per nm², for the two new faces together.", "The band edges leave out the 4f levels of Nd, which may really lie in the gap and set the ionisation energy or the affinity.", "The slab is bare and stoichiometric. A learned potential (PET-OMat) chose its cut and starting positions, from which r²SCAN relaxed it, with its middle held. A reconstruction may have been missed.", "The remaining notes are on the crystal's structure and ground state.", "Nd is calculated as trivalent, with its 4f electrons held in the core, so their moment and levels are left out. Its PAW file is pslibrary's, regenerated with an added f projector that was set by agreement with VASP."], "caution": "Some of these results are doubtful; see the notes after them.", "values": {"surface_energy_J_per_m2": 0.9, "ionisation_energy_eV": 4.51, "electron_affinity_eV": 4.33, "ionisation_energy_hse06_eV": 4.78, "electron_affinity_hse06_eV": 4.23, "gap_at_face_eV": 0.18, "tensile_surface_stress_averaged_over_directions_N_per_m": 0.9, "outer_atoms_move_out_from_slab_middle_A": {"Nd": -0.58, "P": 0.2}}, "structure": {"cell": {"a": 5.06, "b": 9.58, "c": 5.471, "beta": 102.19}, "sites": [["Nd", "2e", 0.0084, 0.25, 0.3491], ["P", "2e", 0.2924, 0.25, 0.9011], ["P", "4f", 0.2946, 0.5303, 0.4014], ["P", "4f", 0.3858, 0.5901, 0.0481]], "relaxed_in": "r²SCAN", "starting_structure": "a calculated one from the Materials Project", "slab": {"atoms": 72, "thickness_A": 28.7, "surface_cell": {"a": 5.47, "b": 10.12, "gamma": 77.8}}}, "ground_state": {"method": "r²SCAN", "program": "our DFT code", "energy_above_hull_meV_per_atom": 0, "magnetic_order_without_4f_moments": "none"}, "notes_on_the_results": {"notes": ["Relaxing moves Nd atoms by up to 1.2 Å, so the values are of a face that has rearranged, and may no longer end as it was cut.", "Another cut of this face gives 0.91 J/m², as the mean of its two sides.", "The remaining notes are on the crystal's structure and ground state.", "In r²SCAN, a gap as narrow as this crystal's is often half the real one, or less."]}, "run_times": {"this_property": ["The learned potential PET-OMat, first guess at the structure, which DFT may not use (12 atoms): 9 s on 4 vCPUs (AMD EPYC).", "The learned potential PET-OMat, screening and relaxations of candidate slabs, 3 runs (at most 128 atoms): from 63 s (1 face) to 6.4 min (14 faces) on 16 vCPUs (AMD EPYC), summing to 8.9 min.", "Our DFT code, r²SCAN relaxation in a fixed cell, 11 runs (cell with vacuum): from 26 s (24 atoms, 25 k-points, 6 steps) to 7.0 min (120 atoms, 14 k-points, 10 steps) on 16 vCPUs (AMD EPYC), summing to 21 min.", "Our DFT code, r²SCAN single point, 24 runs: from 10 s (24 atoms, 96 k-points) to 6.5 min (120 atoms, 30 k-points, cell with vacuum) on 16 vCPUs (AMD EPYC), summing to 31 min.", "Our DFT code, r²SCAN single point, 5 runs: from 14 s (12 atoms, 126 k-points) to 27 s (36 atoms, 6 k-points, cell with vacuum) on 4 vCPUs (AMD EPYC), summing to 1.8 min.", "Our DFT code, r²SCAN single point with band energies, 4 runs (cell with vacuum): from 53 s (60 atoms, 18 k-points, bands at 18 k-points) to 2.0 min (72 atoms, 18 k-points, bands at 22 k-points) on 16 vCPUs (AMD EPYC), summing to 5.7 min.", "Our DFT code, r²SCAN single point with band energies, 2 runs (12 atoms, bands at 1 k-point): 10 s (90 k-points) and 13 s (64 k-points) on 4 vCPUs (AMD EPYC).", "Our DFT code, HSE06 single point, 6 runs: from 2.5 min (12 atoms, 64 k-points) to 73 min (72 atoms, 4 k-points, cell with vacuum) on 16 vCPUs (AMD EPYC), summing to 1.9 h.", "Together these used 48 vCPU-hours.", "These runs were for 5 cuts of its faces together."]}}